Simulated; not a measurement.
{"formula": "TiV2Cu", "space_group": "P4mm", "property": "altermagnetism and spin splitting", "method": {"name": "r²SCAN", "program": "dft", "known_error": "Its classing of a given order agreed with a second analysis for all 137 antiferromagnets in our tests, so it is as sure as the calculated order and structure."}, "notes": ["The remaining notes are on the crystal's structure and ground state.", "r²SCAN can give a metal moments that are too large, or that the real one lacks, and can choose the wrong order.", "r²SCAN's large moments on V made several metals' volumes over 5% too large in our tests."], "structure": {"cell": {"a": 3.092, "c": 5.901}, "sites": [["Ti", "1a", 0, 0, 0], ["V", "1a", 0, 0, 0.4931], ["V", "1b", 0.5, 0.5, 0.2651], ["Cu", "1b", 0.5, 0.5, 0.7475]], "relaxed_in": "r²SCAN", "starting_structure": "a calculated one from the Alexandria database"}, "values": {"is_altermagnet": false, "largest_spin_moment_within_a_sphere_μB": 1.74}, "ground_state": {"method": "r²SCAN", "program": "dft", "energy_above_hull_meV_per_atom": 66, "magnetic_order": "antiferromagnetic"}, "notes_on_the_results": {"notes": ["In the calculated order, spins are opposed in all of the V1–V1 pairs at 3.09 Å and in none at 4.37 Å. An element's sites are numbered as they come in the structure. The real crystal's pattern can be another.", "It isn't an altermagnet, since a translation takes one spin's atoms to the other's, which makes the two spins' bands the same at every k-point. None of the orders that were searched is one."]}}